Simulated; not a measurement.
{"formula": "CoCu", "space_group": "R-3m", "property": "electric field gradients and quadrupole couplings", "method": {"name": "r²SCAN", "program": "dft", "known_error": "In our tests on 74 crystals, none a known magnet or with a U, 83 quadrupole couplings lay typically 10% from the measured ones, but small ones can be far off, and in four salts with nearly degenerate d orbitals Fe's Mössbauer splittings were mostly 1.6 to 3 times too large."}, "notes": ["The gradients are for atoms at rest. Vzz is the tensor's principal value of largest size. A coupling is the size of eQVzz/h, for the isotope's tabulated quadrupole moment Q (Stone, IAEA, INDC(NDS)-0833, 2021).", "The gradients are those of the magnetic state, whose order, uneven filling of the orbitals or slight distortion can give a site a gradient or an asymmetry that the structure's symmetry forbids. Where it makes a site's atoms differ, the largest is given. An NQR line leaves out the hyperfine field of that order, which would split it.", "The remaining notes are on the crystal's structure and ground state.", "r²SCAN puts the magnetic metals Cr, Fe and Co too low in energy beside many of their compounds, so one that has been made can seem unstable, most of all where that element is among its competing phases.", "r²SCAN can give a metal moments that are too large, or that the real one lacks, and can choose the wrong order."], "caution": "Some of these results are doubtful; see the notes after them.", "values": {"sites": {"Co": {"Vzz_1e21_V_per_m2": 1.66, "asymmetry": 0.0, "isotope": "59Co", "quadrupole_coupling_size_MHz": 16.9, "highest_NQR_line_MHz": 3.62}, "Cu": {"Vzz_1e21_V_per_m2": -0.33, "asymmetry": 0.0, "Vzz_axis": "along c", "isotope": "63Cu", "quadrupole_coupling_size_MHz": 1.76, "highest_NQR_line_MHz": 0.879}}}, "structure": {"cell": {"a": 2.491, "c": 24.732}, "sites": [["Co", "6c", 0, 0, 0.1275], ["Cu", "6c", 0, 0, 0.3756]], "relaxed_in": "r²SCAN", "starting_structure": "a calculated one from the Open Quantum Materials Database"}, "ground_state": {"method": "r²SCAN", "program": "dft", "energy_above_hull_meV_per_atom": 70, "magnetic_order": "antiferromagnetic", "kind_of_order_is_decided_in_this_method": false}, "notes_on_the_results": {"notes": ["By Löwdin's projections, Cu's d orbitals hold 9.78 electrons, and dxy + dx²−y² − (dxz + dyz)/2 − dz² is +0.01, with z along the axis of Vzz. These counts move charge from anions to cations, so they compare only between sites with like neighbours, and to about 0.03 electron. A positive imbalance makes Vzz more positive, but uneven p orbitals, which aren't counted, often outweigh it.", "At Co, a coarser mesh of k-points may change the gradient by up to a quarter, or by 0.04 × 10²¹ V/m² where it is small.", "The remaining notes are on the crystal's structure and ground state.", "Another structure of this formula, one from OQMD in space group P3m1, lies 28 meV per atom below the crystal.", "The magnetic order is undecided, since the lowest states are too close to rank with confidence."]}, "run_times": {"this_property": ["r²SCAN single point with electric field gradients, 2 runs (8 atoms, spin-polarised): 1.8 min (2,700 k-points) and 3.7 min (4,624 k-points) on 16 vCPUs (Intel Xeon).", "r²SCAN single point (8 atoms, 2,700 k-points, spin-polarised): 2.6 min on 16 vCPUs (Intel Xeon).", "Together these used 2.1 vCPU-hours."]}}